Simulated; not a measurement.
{"subject": "Diffusion of one Nb adatom on Ti(0001)", "series": ["Adatoms on Ti(0001), in which the adatom changes", "Nb adatoms on metals' close-packed faces, in which the substrate's metal changes"], "substrate": "The cell has Ti₆₄ and one adatom, in 11.60 × 11.60 Å at 60°, and is 22.2 Å high. It was cut from the hcp crystal (a = 2.901 Å in PBEsol, and r²SCAN+rVV10's c/a of 1.580), with close-packed rows along x, and its lowest 32 atoms are held. In PBEsol the slab's moments of over 0.3 μB are all parallel. The clean slab was relaxed in each semilocal method, also from one random shake, which found nothing lower by over 0.02 eV. No other reconstruction was tried, whatever the real face does.", "method": {"PBEsol": "Plane-wave PAW in the DFT code, with a cutoff of 420 eV (the middle of a smooth one), 3 × 3 k-points centred on Γ, Gaussian smearing of 0.15 eV extrapolated to zero, and a dipole correction. Spin is collinear, with a free moment. Each site and saddle is converged to 0.03 eV/Å on DFT's own forces, and each saddle's DFT curvature along its path is negative or nearly zero, unless a doubt says otherwise. Forces had an SCF tolerance of 1e-6 eV an atom, which is looser than the default. Each energy had the default, and the program's search for lower electronic states. In a magnetic slab that search keeps the order of the slab's moments.", "r²SCAN+rVV10": "Converged in the same way at its own lattice constant (+0.9%), with a cutoff of 450 eV. PBEsol's points didn't give its barriers, so it had a search of its own, from those paths.", "RPBE": "Converged in the same way at its own lattice constant (+2.3%), with a cutoff of 420 eV. Its points began at PBEsol's, and it had no search of its own for other sites or paths.", "search": "The learned potential PET-MAD-S v1.6.0, corrected to this case's 18 PBEsol points, proposed the structures. From 6 unlike places it found 1 site and traced 2 paths between sites, and 5 exchanges with one surface atom, of which DFT followed the lowest if it came within about 0.6 eV of the hops. Every energy here is DFT's, but which sites a saddle joins, and the stability of each point in other directions, rest on that corrected potential. An exchange that DFT didn't follow can still end far below the adatom's lowest site.", "left_out": "The energies have no zero-point or thermal part, and no spin–orbit coupling. The cell is neutral, and the surface has no defects but those named."}, "known_errors": ["Against 87 measured barriers on flat faces, mostly of metals, r²SCAN+rVV10's median error is 26% (0.08 eV), more often too high than too low, which misses our mark of 20%. Between cases that share an adatom or a substrate and differ by over 0.1 eV, it has the right order in 169 of 186 pairs, with a mean error of 47% of the mean difference. The measurements have errors too, and those of different laboratories sometimes differ severalfold. On the 67 that all three have, the median errors are 25% in r²SCAN+rVV10, 26% in PBEsol and 19% in RPBE.", "Against 26 measured adsorption energies of metal atoms, nearly all on metals, r²SCAN+rVV10's median error is 26% (0.53 eV; always guessing the measured median gives 15%), and it binds too strongly in 21. That misses our mark of 10%.", "A harder search from other starts, begun on another potential, was made for 24 random cases of this sort. It changed none of 31 barriers by over 0.03 eV, and 2 more had a value in only one of the searches. Rearranged structures are only met by chance, and it met one over 0.1 eV below the usual search's lowest in 1 of those cases. In one its lowest site was 1.6 eV (20%) higher.", "In 15 random cases on flat metals, two more layers with a finer k-mesh and more vacuum changed barriers by a mean of 0.01 eV (2% of their mean size) and at most 0.03 eV, and adsorption energies by a mean of 0.04 eV (1% or less of their mean size) and at most 0.14 eV. In 1 case the larger cell gave no barrier. In one more the two cells' lowest sites were unlike structures, 2.8 eV apart.", "In 11 random cases on flat metals, a wider cell changed barriers by a mean of 0.01 eV (3% of their mean size) and at most 0.07 eV, and adsorption energies by a mean of 0.04 eV (1% of their mean size) and at most 0.11 eV. In one more the two cells' lowest sites were unlike structures, 1.1 eV apart."], "meanings": "An adsorption energy is from the clean slab and the free atom, and is negative where the atom binds. A barrier for hopping is the highest saddle on the lowest route that was found from the adatom's lowest site to a copy of it, less that site's energy. A structure counts as rearranged, and not as a site, if an atom of the slab has left its place, or if the adatom lies over 2 Å below where it would touch the slab from above (by covalent radii).", "doubts": ["Some of these results are doubtful; see the notes after them."], "energies_eV": {"barrier for hopping, in the easiest direction": {"PBEsol": 0.038, "r²SCAN+rVV10": 0.032, "RPBE": 0.025}, "adsorption energy": {"PBEsol": -6.111, "r²SCAN+rVV10": -5.186, "RPBE": -4.957}}, "agreement_between_methods": ["The barrier for hopping spans 0.013 eV among these 3 methods, or 41% of their mean size.", "The adsorption energy spans 1.154 eV among these 3 methods, or 21% of their mean size.", "They agree on the sign of each energy that more than one of them gives."], "rates_per_second": {"about": "At 25, 100, 250 and 400 °C, for crossing one copy of that saddle from the site that its barrier counts from, by transition-state theory with no tunnelling or recrossing. Every method takes PBEsol's prefactors, which treat the adatom alone, on a held slab, as a quantum harmonic oscillator. The prefactors haven't been checked against measurements, and an error of 0.1 eV in a barrier changes a rate 49-fold at 25 °C and 5.6-fold at 400 °C.", "hopping, in the easiest direction": {"prefactor": "2.8e12, 2.8e12, 2.8e12, 2.8e12 (from vibrations of 1.8, 2.2 and 5.2 THz at the site, and 1.5 and 4.9 THz across the saddle)", "note": "The barrier is under 3 kT from 25 °C in PBEsol, r²SCAN+rVV10 and RPBE. The motion is then no longer by separate hops, and the rate is only a scale.", "PBEsol": "6.3e11, 8.5e11, 1.2e12, 1.4e12", "r²SCAN+rVV10": "8.0e11, 1.0e12, 1.4e12, 1.6e12", "RPBE": "1.0e12, 1.3e12, 1.6e12, 1.8e12", "fastest_over_slowest": "1.7, 1.5, 1.3, 1.3"}}, "routes_in_PBEsol": {"barrier for hopping, in the easiest direction": "Routes of this height span the whole plane. On the corrected potential one of them has 2 moves, of 1.7 and 1.2 Å, and advances by (2.9, 0.0) Å."}, "sites_and_saddles_in_PBEsol": {"lowest site": {"place": "0.7 Å from the site atop an atom", "nearest_neighbours_A": "1 Ti at 2.27", "height_over_the_clean_slab's_outermost_atom_A": 1.71, "most_displaced_atom_of_the_slab": "Ti, by 0.43 Å", "adatom's_Hirshfeld_moment_muB_along_the_top_layer's": 0.68, "change_in_the_work_function_eV": -0.28, "atoms_around_the_adatom_A": "Nb 0.00 0.00 0.00; Ti 0.70 0.40 -2.12; Ti -2.15 0.33 -1.69; Ti -0.78 -2.04 -1.68; Ti -0.79 2.66 -1.56; Ti 1.92 -2.03 -1.56; Ti 2.11 2.85 -1.61; Ti 3.53 0.38 -1.61"}, "saddle of the hop": {"energy_over_the_lowest_site_eV": 0.038, "place": "0.2 Å from an fcc hollow (above no atom of the second layer)", "nearest_neighbours_A": "2 Ti at 2.50, 1 Ti at 2.60", "height_over_the_clean_slab's_outermost_atom_A": 1.74, "most_displaced_atom_of_the_slab": "Ti, by 0.25 Å", "adatom's_Hirshfeld_moment_muB_along_the_top_layer's": 1.19, "change_in_the_work_function_eV": -0.29, "adatom's_rough_share_of_the_motion_along_the_path": 0.76, "atoms_around_the_adatom_A": "Nb 0.00 0.00 0.00; Ti 1.28 0.93 -1.93; Ti -0.17 -1.58 -1.93; Ti -1.58 0.90 -1.85; Ti 2.56 -1.48 -1.60; Ti -0.17 3.27 -1.60; Ti -2.93 -1.50 -1.60"}}, "in_the_other_searches": {"r²SCAN+rVV10": {"lowest site": {"place": "0.6 Å from the site atop an atom", "nearest_neighbours_A": "1 Ti at 2.31", "size_of_the_adatom's_moment_muB": 1.84}, "saddle of the easiest hop": {"place": "a bridge", "nearest_neighbours_A": "1 Ti at 2.51, 1 Ti at 2.53, 1 Ti at 2.96", "size_of_the_adatom's_moment_muB": 1.88}}}, "clean_surface": {"work_function_eV": {"PBEsol": 4.47, "r²SCAN+rVV10": 4.04, "RPBE": 4.0}, "top_layer's_d_band_centre_from_the_Fermi_level_eV": {"PBEsol": {"Ti": 1.05}}, "largest_Hirshfeld_moment_of_an_atom_muB": {"PBEsol": 0.77, "r²SCAN+rVV10": 1.68, "RPBE": 1.19}}, "free_atom": {"moment_muB": {"PBEsol": 5.0, "r²SCAN+rVV10": 5.0, "RPBE": 5.0}, "has_fractional_occupations_in": ["PBEsol"]}, "notes_on_the_results": {"doubts": ["For the lowest site, saddle of the hop and clean slab, the program warned in PBEsol that it couldn't confirm the electronic state as the lowest.", "The methods give the adatom unlike spins at its lowest site, with 0.7 μB in PBEsol, 1.8 μB in r²SCAN+rVV10 and 1.4 μB in RPBE."]}, "run_times": ["r²SCAN+rVV10 relaxation of a bulk metal in the DFT code (2 atoms): 12 s on 8 vCPUs (AMD EPYC).", "r²SCAN+rVV10 relaxation of a clean slab (64 atoms): 1,138 s on 16 vCPUs (AMD EPYC).", "PBEsol relaxation of a bulk metal in the DFT code (2 atoms): 9 s on 8 vCPUs (AMD EPYC).", "PBEsol relaxation of a clean slab, 2 runs (64 atoms): 132 to 874 s each on 16 vCPUs (AMD EPYC).", "search for sites and paths on the learned potential PET-MAD-S v1.6.0 (65 atoms): 472 s on 8 vCPUs (AMD EPYC).", "PBEsol single points that steer the search in the DFT code, 3 runs (65 atoms): 683 to 1,101 s each on 16 vCPUs (AMD EPYC, Intel Xeon).", "search for sites and paths on the learned potential PET-MAD-S v1.6.0, corrected to the DFT points so far, 7 runs (65 atoms): 103 to 737 s each on 8 vCPUs (AMD EPYC, Intel Xeon).", "PBEsol points that settle a minimum, and its search for lower states, in the DFT code, 2 runs (65 atoms): 1,702 to 2,224 s each on 16 vCPUs (AMD EPYC).", "PBEsol points that settle a saddle, and its search for lower states, in the DFT code, 2 runs (65 atoms): 1,440 to 2,491 s each on 16 vCPUs (AMD EPYC).", "PBEsol single point of a clean slab, with the search for lower states, in the DFT code (64 atoms): 888 s on 16 vCPUs (AMD EPYC).", "PBEsol states of a free atom in the DFT code (1 atoms): 28 s on 8 vCPUs (AMD EPYC).", "PBEsol single points for the adatom's vibrations in the DFT code, 2 runs (65 atoms): 531 to 557 s each on 16 vCPUs (Intel Xeon).", "r²SCAN+rVV10 single point of a clean slab, with the search for lower states, in the DFT code (64 atoms): 332 s on 16 vCPUs (AMD EPYC).", "r²SCAN+rVV10 states of a free atom in the DFT code (1 atoms): 89 s on 8 vCPUs (AMD EPYC).", "r²SCAN+rVV10 points that settle a saddle, and its search for lower states, in the DFT code, 2 runs (65 atoms): 1,144 to 1,997 s each on 16 vCPUs (AMD EPYC).", "r²SCAN+rVV10 points that settle a minimum, and its search for lower states, in the DFT code, 4 runs (65 atoms): 845 to 1,293 s each on 16 vCPUs (AMD EPYC, Intel Xeon).", "r²SCAN+rVV10 single points that steer the search in the DFT code (65 atoms): 982 s on 16 vCPUs (Intel Xeon).", "RPBE relaxation of a bulk metal in the DFT code (2 atoms): 9 s on 8 vCPUs (AMD EPYC).", "RPBE relaxation of a clean slab, 2 runs (64 atoms): 93 to 278 s each on 16 vCPUs (AMD EPYC).", "RPBE single point of a clean slab, with the search for lower states, in the DFT code (64 atoms): 273 s on 16 vCPUs (AMD EPYC).", "RPBE states of a free atom in the DFT code (1 atoms): 17 s on 8 vCPUs (AMD EPYC).", "RPBE points that settle a saddle, and its search for lower states, in the DFT code, 2 runs (65 atoms): 684 to 923 s each on 16 vCPUs (AMD EPYC, Intel Xeon).", "RPBE points that settle a minimum, and its search for lower states, in the DFT code (65 atoms): 717 s on 16 vCPUs (AMD EPYC)."]}